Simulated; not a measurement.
{"formula": "MnRh12Ir3", "space_group": "P4/mmm", "property": "altermagnetism and spin splitting", "method": {"name": "r²SCAN", "program": "dft", "known_error": "Its classing of a given order agreed with a second analysis for all 137 antiferromagnets in our tests, so it is as sure as the calculated order and structure."}, "notes": ["The values leave out spin–orbit coupling.", "The remaining notes are on the crystal's structure and ground state.", "r²SCAN can give a metal moments that are too large, or that the real one lacks, and can choose the wrong order."], "structure": {"cell": {"a": 3.807, "c": 15.255}, "sites": [["Mn", "1a", 0, 0, 0], ["Rh", "1c", 0.5, 0.5, 0], ["Rh", "1d", 0.5, 0.5, 0.5], ["Rh", "2h", 0.5, 0.5, 0.2504], ["Rh", "4i", 0, 0.5, 0.1263], ["Rh", "4i", 0, 0.5, 0.3748], ["Ir", "1b", 0, 0, 0.5], ["Ir", "2g", 0, 0, 0.25]], "relaxed_in": "r²SCAN", "starting_structure": "a calculated one from the Alexandria database"}, "values": {"is_altermagnet": false, "largest_spin_moment_within_a_sphere_μB": 3.77}, "ground_state": {"method": "r²SCAN", "program": "dft", "energy_above_hull_meV_per_atom": 15, "magnetic_order": "antiferromagnetic"}, "notes_on_the_results": {"notes": ["In the calculated order, spins are parallel out to 15.23 Å, and opposed in all of the Mn–Mn pairs at 15.26 Å and in none at 15.70 Å. The real crystal's pattern can be another.", "It isn't an altermagnet, since a translation takes one spin's atoms to the other's, which makes the two spins' bands the same at every k-point. None of the orders that were searched is one."]}}